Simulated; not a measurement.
{"formula": "Ca2Zn2Sb3", "space_group": "C2/m", "property": "Bader charges", "method": {"name": "r²SCAN+rVV10, with Bader's analysis of the density", "program": "our DFT code", "known_error": "In our tests on over 100 crystals, our DFT code's and VASP's mean charges of an element differed by 0.01 e in the median, and by about 0.3 e at most, in perchlorates, where our DFT code's match a calculation with all the electrons."}, "notes": ["Sites are numbered by element in the order of the structure's list, and are given only where an element's atoms differ by 0.05 e or more.", "A Bader charge is not an oxidation state: in a salt it's usually smaller, and in an alloy it also counts how the atoms share the space.", "Our own script averages the atoms' charges, and gives any maximum of the density on a bond between two like atoms of a non-metal or metalloid to those atoms.", "The values leave out spin–orbit coupling.", "The remaining notes are on the crystal's structure and ground state.", "The ground state's two gaps alone don't show whether spin–orbit coupling has inverted the bands."], "caution": "The crystal's structure or ground state is in some doubt; see the notes after the results.", "structure": {"cell": {"a": 16.539, "b": 4.464, "c": 12.219, "beta": 126.15}, "sites": [["Ca", "4i", 0.0983, 0, 0.4435], ["Ca", "4i", 0.2382, 0, 0.8381], ["Zn", "4i", 0.0923, 0, 0.1608], ["Zn", "4i", 0.4581, 0, 0.1894], ["Sb", "4i", 0.1158, 0, 0.9627], ["Sb", "4i", 0.3396, 0, 0.6849], ["Sb", "4i", 0.4098, 0, 0.3672]], "relaxed_in": "r²SCAN+rVV10", "starting_structure": "a calculated one from the Alexandria database"}, "values": {"mean_charges_e": {"Ca": 1.41, "Zn": 0.28, "Sb": -1.13}, "charges_of_unlike_sites_e": {"Zn1": 0.31, "Zn2": 0.25}, "mean_basin_volumes_Å3": {"Ca": 14.8, "Zn": 17.7, "Sb": 39.1}}, "ground_state": {"method": "r²SCAN+rVV10", "program": "our DFT code", "energy_above_hull_meV_per_atom": 8, "magnetic_order": "none"}, "notes_on_the_results": {"notes": ["The remaining notes are on the crystal's structure and ground state.", "In r²SCAN+rVV10, a gap as narrow as this crystal's is often half the real one, or less."]}, "run_times": {"this_property": ["Our DFT code, r²SCAN+rVV10 single point with Bader charges (14 atoms, 120 k-points): 9 s on 16 vCPUs (AMD EPYC)."]}}